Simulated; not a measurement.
{"formula": "C14H12ClCuN2O4", "space_group": "C2/c", "property": "Bader charges", "method": {"name": "r²SCAN+rVV10, with Bader's analysis of the density", "program": "our DFT code", "known_error": "In our tests on over 100 crystals, our DFT code's and VASP's mean charges of an element differed by 0.01 e in the median, and by about 0.3 e at most, in perchlorates, where our DFT code's match a calculation with all the electrons."}, "notes": ["Sites are numbered by element in the order of the structure's list, and are given only where an element's atoms differ by 0.05 e or more.", "A Bader charge is not an oxidation state: in a salt it's usually smaller, and in an alloy it also counts how the atoms share the space.", "Our own script averages the atoms' charges, and gives any maximum of the density on a bond between two like atoms of a non-metal or metalloid to those atoms.", "The remaining notes are on the crystal's structure and ground state.", "r²SCAN binds monovalent Cu in halides too weakly against divalent Cu and the metal, by 0.3 to 0.5 eV for each Cu atom in our tests against measurement. So it makes the real CuCl, CuBr and CuI unstable, and halides with less Cu too stable.", "r²SCAN+rVV10 puts Cu's and Ag's filled d levels too high, so such a compound's gap is typically 0.6 to 1.1 eV too narrow, and can close."], "structure": {"cell": {"a": 11.123, "b": 11.442, "c": 10.784, "beta": 105.36}, "sites": [["N", "8f", 0.0996, 0.0043, 0.4138], ["H", "8f", 0.0502, 0.3965, 0.9379], ["H", "8f", 0.0532, 0.1699, 0.8766], ["H", "8f", 0.0618, 0.3859, 0.4727], ["H", "8f", 0.1516, 0.1731, 0.4691], ["H", "8f", 0.182, 0.2399, 0.0902], ["H", "8f", 0.212, 0.3827, 0.3159], ["Cu", "4e", 0, 0.0573, 0.25], ["C", "8f", 0.0237, 0.4435, 0.5336], ["C", "8f", 0.1071, 0.1096, 0.9471], ["C", "8f", 0.1629, 0.0826, 0.4998], ["C", "8f", 0.1674, 0.3899, 0.7265], ["C", "8f", 0.1787, 0.1483, 0.065], ["C", "8f", 0.237, 0.0511, 0.6196], ["C", "8f", 0.2465, 0.067, 0.1523], ["O", "8f", 0.1187, 0.4772, 0.6465], ["O", "8f", 0.1402, 0.2879, 0.7045], ["Cl", "4e", 0, 0.2589, 0.25]], "relaxed_in": "r²SCAN+rVV10", "starting_structure": "a measured one from the Crystallography Open Database"}, "values": {"mean_charges_e": {"N": -1.31, "H": 0.11, "Cu": 0.68, "C": 0.44, "O": -1.18, "Cl": -0.73}, "charges_of_unlike_sites_e": {"H1": 0.05, "H2": 0.12, "H3": 0.09, "H4": 0.11, "H5": 0.11, "H6": 0.15, "C1": 0.46, "C2": 0.52, "C3": 0.51, "C4": 1.64, "C5": -0.01, "C6": -0.01, "C7": -0.04, "O1": -1.15, "O2": -1.22}, "mean_basin_volumes_Å3": {"N": 12.5, "H": 5.9, "Cu": 15.4, "C": 8.9, "O": 16.0, "Cl": 31.6}}, "ground_state": {"method": "r²SCAN+rVV10", "program": "our DFT code", "energy_above_hull_meV_per_atom": 253, "magnetic_order": "none"}, "notes_on_the_results": {"notes": ["The remaining notes are on the crystal's structure and ground state.", "Its volume ends 5% smaller than in the measured structure from which it began. The calculation leaves out thermal and zero-point expansion."]}, "run_times": {"this_property": ["Our DFT code, r²SCAN+rVV10 single point with Bader charges (68 atoms, 75 k-points): 44 s on 16 vCPUs (AMD EPYC)."]}}